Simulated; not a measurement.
{"formula": "IrO2F", "space_group": "Cc", "property": "optical response and colour of a metal", "method": {"name": "r²SCAN", "program": "dft", "known_error": "In our tests on 21 metals, its reflectance near 633 nm missed the measured one by 4 percentage points in the median, but by 19 to 28 in copper, TiN and AuAl₂, and in an earlier test by 38 in VN."}, "notes": ["The spectrum is that of independent particles, without local fields or spin–orbit coupling. The free electrons' damping isn't calculated, but taken as 0.1 eV. The transitions between bands are smeared by 0.1 eV, and their lifetimes, which would smooth peaks and dips, are left out."], "caution": "The crystal's structure or ground state is in some doubt; see the notes after the results.", "values": {"unscreened_plasma_energy_of_free_electrons_eV": null, "polarisation_of_plasmon_and_onset": "none, as they are those of the mean ε", "lowest_plasmon_eV": null, "interband_onset_eV": null, "reflectance_percent": {"450 nm": 26, "550 nm": 36, "633 nm": 38, "650 nm": 40}, "permittivity_at_633_nm": {"ε1": -2.9, "ε2": 2.7}, "dip_in_reflectance": {"wavelength_nm": 460, "reflectance_percent": 25}, "interband_ε2": {"0.5 eV": 89, "0.75 eV": 53, "1 eV": 26, "1.25 eV": 18, "1.5 eV": 8.0, "2 eV": 2.3, "3 eV": 5.3, "5 eV": 4.1}, "plasmonic_quality_−ε1/ε2_at_633_nm": 1.1, "colour_CIELAB": {"L*": 66, "a*": -4, "b*": 12, "C*": 12}, "sunlight_absorbed_by_an_opaque_piece_percent": 53, "daylight_through_a_10_nm_film_percent": 69, "width_of_hyperbolic_range_eV": 0.58, "absorption_of_a_small_sphere_in_water_um2_per_um3": {"400 to 700 nm": 22, "700 to 1350 nm": 11}, "mean_interband_ε2_from_800_to_2500_nm": 34}, "structure": {"cell": {"a": 8.329, "b": 4.998, "c": 5.238, "beta": 122.53}, "sites": [["Ir", "4a", 0, 0.2225, 0], ["O", "4a", 0.0599, 0.0965, 0.7184], ["O", "4a", 0.2394, 0.3669, 0.2475], ["F", "4a", 0.4192, 0.0779, 0.7555]], "relaxed_in": "r²SCAN", "starting_structure": "a guess, made by putting other elements into another crystal's structure, and relaxing or resizing it with learned potentials"}, "ground_state": {"method": "r²SCAN", "program": "dft", "energy_above_hull_meV_per_atom": 54, "magnetic_order": "none"}, "notes_on_the_results": {"notes": ["A reflectance is a flat surface's at normal incidence, and the colour is that of its mirror reflection in daylight. They and ε are means over polarisations. The film is free-standing, and the sunlight is AM1.5G. The sphere is far smaller than the wavelength, and a value for a range is a mean over photon energy. The dip is the lowest clear local minimum from 390 to 750 nm, and its place is only rough.", "The crystal is so anisotropic that the film is calculated from the whole tensor of ε, and not from its mean. The film's value is the daylight that passes through flat grains which are much wider than the wavelength, averaged over all their orientations, for unpolarised light that falls face on. A single crystal 10 nm thick would pass 57 to 82%, depending on its orientation. A film whose grains are far smaller than its thickness would pass 66%, by Bruggeman's effective medium. We haven't tested either model of the grains against a measured film, and grains of a size between them can give a value outside both.", "In this method it is a semimetal, whose few free carriers depend on how the Fermi level is smeared. Their plasma energy comes out about 0.6 eV (1.0 nearly perpendicular to the bc plane, 0.3 at 5° from c and 0.3 along b), which is too rough to count as a value, and the plasmon gets none either.", "Up to 8 eV, the mean ε₂ of the transitions between bands has a local peak of 7.1 at 3.3 eV. It is already over 1 at 0.3 eV, the lowest energy that is looked at, so no onset is given.", "At 633 nm, by axis, ε is −12 + 3.1i nearly perpendicular to the bc plane, 1.4 + 2.1i at 10° from c and 2.0 + 2.8i along b. Depending on the polarisation, the reflectance runs from 12 to 88%, a contrast of 76 points.", "Between 0.5 and 5 eV, a small sphere of it in water absorbs with its most prominent peak at 2.46 eV, where its cross-section for each volume is 59 μm² per μm³ and ε is −3.4 + 1.5i for the polarisation that absorbs most. The sphere's plasmon needs ε₁ near −3.5 and a small ε₂.", "From 2.00 eV to 2.58 eV the crystal is hyperbolic: ε₁ is negative for one polarisation and positive for another, and in both larger in size than ε₂. The loss matters least at 2.25 eV, where ε is −6.3 + 2.0i nearly perpendicular to the bc plane and 4.5 + 1.4i at 8° from c. Its lower end is set by the positive ε₁, and just beyond it ε is 1.8 + 1.9i at 10° from c. Its upper end is set by the negative ε₁, and just beyond it ε is −1.4 + 1.5i nearly perpendicular to the bc plane.", "The remaining notes are on the crystal's structure and ground state.", "The ground state's bands, in r²SCAN, touch or overlap only slightly, and that functional can close a real gap.", "Spin–orbit coupling takes the ground state's density of states at the Fermi level from 0.14 to 0.28 per eV per atom."]}, "run_times": {"this_property": ["r²SCAN single point with independent-particle optics (8 atoms, 648 k-points, 41 empty bands): 33 min on 4 vCPUs (AMD EPYC)."]}}